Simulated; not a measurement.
{"formula": "BaSrPt4", "space_group": "F-43m", "property": "electric field gradients and quadrupole couplings", "method": {"name": "r²SCAN", "program": "dft", "known_error": "These runs use's own PAW data, which differ from the ground state's."}, "notes": ["The gradients are for atoms at rest. Vzz is the tensor's principal value of largest size.", "Spin–orbit coupling is left out, which can move the gradients at and beside Pt. In our tests it moved some heavy elements' by next to nothing, and Bi's in Bi₂Se₃ by over half.", "We haven't compared a gradient at Pt with measurement, so the known error doesn't cover it."], "structure": {"cell": {"a": 7.907}, "sites": [["Ba", "4a", 0, 0, 0], ["Sr", "4c", 0.25, 0.25, 0.25], ["Pt", "16e", 0.6247, 0.6247, 0.6247]], "relaxed_in": "r²SCAN", "starting_structure": "a calculated one from the Alexandria database"}, "values": {"sites": {"Ba": {"Vzz_1e21_V_per_m2": 0.0}, "Sr": {"Vzz_1e21_V_per_m2": 0.0}, "Pt": {"Vzz_1e21_V_per_m2": -27.3, "asymmetry": 0.0, "Vzz_axis": "along ⟨111⟩"}}}, "ground_state": {"method": "r²SCAN", "program": "dft", "energy_above_hull_meV_per_atom": 16, "magnetic_order": "none"}, "notes_on_the_results": {"notes": ["Among the atoms of Pt, Vzz lies along 4 different directions.", "By Löwdin's projections in the DFT code, Pt's d orbitals hold 9.05 electrons, and dxy + dx²−y² − (dxz + dyz)/2 − dz² is +0.16, with z along the axis of Vzz. These counts move charge from anions to cations, so they compare only between sites with like neighbours, and to about 0.03 electron. A positive imbalance makes Vzz more positive, but uneven p orbitals, which aren't counted, often outweigh it.", "The gradient at Pt is what is left of large parts that cancel."]}, "run_times": {"this_property": ["r²SCAN single point with electric field gradients (6 atoms, 15×15×15 k-mesh): 67 s on 4 vCPUs (Intel Xeon).", "r²SCAN single point with electric field gradients on a coarser k-mesh as a check (6 atoms, 12×12×12 k-mesh): 34 s on 4 vCPUs (Intel Xeon).", "r²SCAN single point (6 atoms, 9×9×9 k-mesh): 12 s on 4 vCPUs (AMD EPYC).", "Together these used 7.5 vCPU-minutes."]}}